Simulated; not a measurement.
{"formula": "Li2USe3", "space_group": "C2/m", "property": "orbital make-up of the electronic states", "method": {"name": "r²SCAN, with Löwdin's projections of the states", "program": "our DFT code", "known_error": "In our tests on 61 crystals, our DFT code and VASP agreed within 0.05 eV on a centre and 1 point on a share nine times in ten, but another choice of orbitals often changes a share by 10 to 60% of itself, and typically moves a centre by 0.1 eV, or by 0.3 for an early metal's d and 0.7 for a metal's p."}, "notes": ["Our DFT code projects the states on free atoms' orbitals, made orthogonal by Löwdin's method, and our own script averages over energy, so counts and shares are approximate.", "A shell's centre is the mean energy of the middle 80% of its filled states, over all its element's atoms, and its marks are the means around their 10% and 90% points. Its count includes its share of the bonds, so a formally empty shell has one too.", "Energies are from the Fermi level, and states are counted down to −12 eV, or −17 for U 6d and Se 4p. A shell may have gaps between its marks, so its centre is a mean and needn't be a level. Weight in a distant band can pull a mark far out, and the centre too.", "In reality the 5f states of U are much changed by spin–orbit coupling and by correlation, which are left out, so their figures are only a rough guide.", "Densities of states are of both spins, and are converged to about 5%, except beside narrow peaks and in dips. Those at the Fermi level are averaged over about 0.1 eV, so beside a steep edge they take in its tail.", "The rest of the states lies in shells that aren't named, such as most elements' outer s, or in no orbital, as between the atoms. Most metals' empty p shells aren't projected on, so their neighbours' counts and shares take in part of that weight.", "The d shell of U is wide enough to take in part of the neighbours' states, so its weight in the filled states and at the Fermi level can be too high.", "These states are calculated without spin–orbit coupling, which would split Se 4p.", "The remaining notes are on the crystal's structure and ground state.", "A partly filled 5f shell has several states in r²SCAN, and a calculation can end in one that is up to 0.1 eV per atom above the lowest, with another gap and another ranking of the magnetic orders.", "The ground state's moments on uranium are the spins alone, without the orbital moments that spin–orbit coupling brings. The real moments on uranium, and their order, may be quite different, or they may vanish.", "r²SCAN puts the filled 5f levels of uranium too high and the empty ones too low, which can close a gap, and then makes its magnetic order unreliable.", "r²SCAN can give a metal moments that are too large, or that the real one lacks, and can choose the wrong order."], "caution": "The crystal's structure or ground state is in some doubt; see the notes after the results.", "values": {"filled_shells": {"U 6d": {"electrons_per_atom": 2.4, "centre_eV": null, "lower_mark_eV": null, "upper_mark_eV": -2.2}, "U 5f": {"electrons_per_atom": 2.9, "centre_eV": -1.05, "lower_mark_eV": -2.6, "upper_mark_eV": -0.3}, "Se 4p": {"electrons_per_atom": 4.7, "centre_eV": -2.83, "lower_mark_eV": -4.2, "upper_mark_eV": -1.7}}, "states_at_the_fermi_level_per_eV_per_atom": 0.17, "mean_states_per_eV_per_atom_in_ranges_from_the_fermi_level": {"−1.5 to 0 eV": 0.23, "−0.3 to 0 eV": 0.22, "0 to 0.3 eV": 0.21, "0 to 1.5 eV": 0.63}, "shares_at_the_fermi_level_percent": {"U 5f": 80, "Se 4p": 11, "U 6d": 6, "the rest": 2}, "states_at_the_fermi_level_per_eV_per_atom_of_its_element": {"U 6d": 0.059, "U 5f": 0.81, "Se 4p": 0.038}}, "structure": {"cell": {"a": 7.029, "b": 12.192, "c": 6.853, "beta": 110.02}, "sites": [["Li", "2a", 0, 0, 0], ["Li", "2d", 0, 0.5, 0.5], ["Li", "4g", 0, 0.3316, 0], ["U", "4h", 0, 0.1666, 0.5], ["Se", "4i", 0.2425, 0, 0.7541], ["Se", "8j", 0.2471, 0.1699, 0.2515]], "relaxed_in": "r²SCAN", "starting_structure": "a calculated one, made by putting other elements into a structure from the Materials Project or the Crystallography Open Database and relaxing it with the learned potential PET-OMat"}, "ground_state": {"method": "r²SCAN", "program": "our DFT code", "energy_above_hull_meV_per_atom": 0, "magnetic_order": "ferromagnetic", "kind_of_order_is_decided_in_this_method": false}, "notes_on_the_results": {"notes": ["Part of U 6d lies far down, among the s bands, which pull its lower mark down to −12.9 eV, and can pull its centre too, which comes out at −4.56 eV, so neither is given as a value.", "Within 1.5 eV of the Fermi level the density of states, per eV and atom and averaged over about 0.1 eV, is highest (2.45) at the upper end of that range. Unaveraged, it is under 0.002, as in a gap or a very light band, from about −1.42 to −0.87 eV.", "The remaining notes are on the crystal's structure and ground state.", "The magnetic order is undecided, since the lowest states are too close to rank with confidence.", "The ground state's bands, in r²SCAN, touch or overlap only slightly, and that functional can close a real gap."]}, "run_times": {"this_property": ["Our DFT code, r²SCAN single point with density of states (12 atoms, 6×6×6 k-mesh, 1,440-point k-mesh for the density of states, spin-polarised): 2.0 min on 16 vCPUs (AMD EPYC)."]}}